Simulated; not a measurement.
{"formula": "CaPt2Al", "space_group": "P6_3/mmc", "property": "orbital make-up of the electronic states", "method": {"name": "r²SCAN, with Löwdin's projections of the states", "program": "our DFT code", "known_error": "In our tests on 61 crystals, our DFT code and VASP agreed within 0.05 eV on a centre and 1 point on a share nine times in ten, but another choice of orbitals often changes a share by 10 to 60% of itself, and typically moves a centre by 0.1 eV, or by 0.3 for an early metal's d and 0.7 for a metal's p."}, "notes": ["Our DFT code projects the states on free atoms' orbitals, made orthogonal by Löwdin's method, and our own script averages over energy, so counts and shares are approximate.", "A shell's centre is the mean energy of the middle 80% of its filled states, over all its element's atoms, and its marks are the means around their 10% and 90% points. Its count includes its share of the bonds, so a formally empty shell has one too.", "Energies are from the Fermi level, and states are counted down to −12 eV, or −17 for Al 3p. A shell may have gaps between its marks, so its centre is a mean and needn't be a level. Weight in a distant band can pull a mark far out, and the centre too.", "Densities of states are of both spins, and are converged to about 5%, except beside narrow peaks and in dips. Those at the Fermi level are averaged over about 0.1 eV, so beside a steep edge they take in its tail.", "The rest of the states lies in shells that aren't named, such as most elements' outer s, or in no orbital, as between the atoms. Most metals' empty p shells aren't projected on, so their neighbours' counts and shares take in part of that weight.", "The empty d shell of Ca is projected on for the shares, and not for the counts.", "The d shell of Ca is wide enough to take in part of the neighbours' states, so its weight at the Fermi level can be too high.", "These states are calculated without spin–orbit coupling, which would split Pt 5d."], "caution": "The crystal's structure or ground state is in some doubt; see the notes after the results.", "structure": {"cell": {"a": 4.296, "c": 9.636}, "sites": [["Ca", "2c", "1/3", "2/3", 0.25], ["Pt", "4f", "1/3", "2/3", 0.5691], ["Al", "2a", 0, 0, 0]], "relaxed_in": "r²SCAN", "starting_structure": "a calculated one from the Alexandria database"}, "values": {"filled_shells": {"Pt 5d": {"electrons_per_atom": 9.3, "centre_eV": -3.23, "lower_mark_eV": -5.1, "upper_mark_eV": -1.7}, "Al 3p": {"electrons_per_atom": 2.2, "centre_eV": -3.72, "lower_mark_eV": -6.2, "upper_mark_eV": -0.7}}, "states_at_the_fermi_level_per_eV_per_atom": 0.35, "mean_states_per_eV_per_atom_in_ranges_from_the_fermi_level": {"−1.5 to 0 eV": 0.41, "−0.3 to 0 eV": 0.33, "0 to 0.3 eV": 0.36, "0 to 1.5 eV": 0.38}, "shares_at_the_fermi_level_percent": {"Al 3p": 27, "Pt 5d": 24, "Ca 3d": 16, "the rest": 33}, "states_at_the_fermi_level_per_eV_per_atom_of_its_element": {"Ca 3d": 0.23, "Pt 5d": 0.17, "Al 3p": 0.37}}, "ground_state": {"method": "r²SCAN", "program": "our DFT code", "energy_above_hull_meV_per_atom": 130, "magnetic_order": "none"}, "notes_on_the_results": {"notes": ["Within 1.5 eV of the Fermi level the density of states, per eV and atom and averaged over about 0.1 eV, is highest (0.72) at the lower end of that range. Within 1.5 eV of the Fermi level it is lowest (0.22) at the upper end of that range.", "The remaining notes are on the crystal's structure and ground state.", "The crystal lies 130 meV per atom above another structure of this formula, one from our own calculations in space group R-3m."]}, "run_times": {"this_property": ["Our DFT code, r²SCAN single point with density of states, 2 runs (8 atoms, 400 k-points, 2,268-point k-mesh for the density of states): 57 to 59 s each on 4 vCPUs (Intel Xeon).", "Of these, the runs added for the analysis of the shells (methods run: r²SCAN) used 3.8 vCPU-minutes.", "Of these, the runs added for the analysis of the Fermi level (methods run: r²SCAN) used 3.9 vCPU-minutes.", "A calculation may also rest on runs that weren't added for it."]}}